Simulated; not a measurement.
{"step": "TiBr2* + H* → TiBr* + HBr*", "face": "C49-TiSi₂(021)", "about": "Part of a network of reactions for the thermal atomic layer deposition of TiSi2 on itself. The slab was cut from the crystal at rev-vdW-DF2's lattice (a = 3.537, b = 13.585, c = 3.572 Å), and is 8.6 Å thick, with its lowest 56% of atoms held and Si outermost. In rev-vdW-DF2 it had the lowest surface energy, by only 0.1%, of 34 endings of 9 low-index faces that aren't polar, each in its smallest cell, at chemical potentials midway between those of the film's equilibria with its two neighbouring solids. In rev-vdW-DF2's tests of this slab with Cl, CO and an adatom, a finer k-mesh than the energies' moved an energy of adsorption by up to 0.010 eV (0.7%), a wider cell (where the site was the same) by 0.01 eV (0.8%), and more held layers by 0.04 eV (3.3%), where the percentages are of those energies' mean size. By rev-vdW-DF2's static energies this ending would take up more Si even at the film's Si-poor limit, so a lone fragment here binds to a face that would probably be partly covered. The solid TiSi2 of a cycle's reactions is the usual form, against which this one's static energy is -0.015 eV an atom in rev-vdW-DF2. The film is taken to be this form of the crystal, though it may grow in another, or be amorphous.", "method": "Plane-wave PAW DFT in our DFT code. rev-vdW-DF2 made the structures and vibrations, from starts that learned potentials proposed, and r²SCAN+rVV10, optB88-vdW and RPBE are single points on those structures. optB88-vdW is close kin to rev-vdW-DF2, so their agreement shows little, and RPBE has no dispersion, so it binds large fragments too weakly. A star marks what is adsorbed. Each fragment is alone in its cell on a clean face, where a film that grows is crowded and rough. Energies are electronic, with no zero-point energy unless they say so. The slab is Ti30Si60, with its lowest 50 atoms held, in a cell of 1.36 nm² by 25 Å, with a dipole correction. Its k-mesh is 2×2 shifted for structures and 3×3 for energies, which are extrapolated from a Gaussian smearing of 0.2 eV. Each energy had a search for lower electronic states. rev-vdW-DF2's also tested for a magnet, and the other methods have spin only where it found one. Wavenumbers are with the slab held still, so by the reduced mass the stretch of a bond to one of its atoms is too low, by up to about half where that atom is much the lighter. Reactants and products are each at their lowest found, and apart, from runs that aren't among those timed here. Atoms count as bonded within 1.22 times the sum of their covalent radii plus 0.1 Å, and hollows of different stacking aren't told apart.", "search": "The learned potential PET-MAD began 18 scans and 40 guesses with the bonds half made, and refined the lowest, which it also tried at 24 other places. Another learned potential climbed from 32 copies of the lowest tops. DFT tried 2 of the lowest paths, and a lower one may exist. Moves between sites and conformers are taken to be faster than the step. One calculator jumped between all these structures, which is the likely cause of any warning on its trajectory's energy.", "known_errors": ["Against 15 barriers of small molecules on Ru, Rh, Ir and NiAl, derived from measurements (three are those of functionals that match molecular beams, one of them RPBE), the mean absolute error was 0.41 eV (46% of the mean size) in rev-vdW-DF2, 0.50 (55%) in r²SCAN+rVV10, 0.35 (39%) in optB88-vdW and 0.16 (18%) in RPBE. On average rev-vdW-DF2 put the 7 from the gas 0.56 eV (77%) too low, the 5 splittings on the surface 0.29 eV (31%) too low and the 3 recombinations 0.28 eV (22%) too high. In rev-vdW-DF2, 29 differences between them of over 0.2 eV (0.87 on average) were 58% off, and 86% had the right sign. So rev-vdW-DF2 missed our pass mark (0.2 eV and 25%, with differences under 50% off and 85% right in sign). RPBE met it. Trends between faces are barely tested. No measured case had a halogen, a precursor or a large ligand, or was on Mo or a silicide.", "In all 26 whole reactions that were checked against tabulated enthalpies (of metal halides, carbonyls and RuO₄), all four methods put the way from the gaseous precursor to the film too far uphill, by a mean 1.6 to 1.9 eV a molecule (47% to 57% of the mean size). Their spread doesn't show this error, and how it's shared among the steps is unknown.", "A random 162 steps were searched again on PET-MAD alone, about three times as hard and from another seed. In rev-vdW-DF2 its top was over 0.1 eV lower (about 14% of a typical barrier) in 24, and that much higher in 11. Only 10 of the lower ones were converged saddles that lead to the products, and those were at most 0.5 eV lower.", "As a test of the program alone, VASP made r²SCAN+rVV10 single points on the same structures for 1099 steps of smaller fragments without spin. Its barriers differed from our DFT code's by a mean 0.004 eV (0.6% of their mean size), and by at most 0.03."], "outcome": "The top is a saddle that was converged on DFT's forces, with a negative curvature along its mode. DFT relaxations from its two sides gave the structures before and after it. Those could stop at 0.05 eV/Å, so either may be a shelf and no true minimum.", "top_above_the_reactants_eV": {"rev-vdW-DF2": 1.54, "r²SCAN+rVV10": 1.71, "optB88-vdW": 1.52, "RPBE": 1.32, "range": "0.39 eV, 26% of their mean size (0.19 eV without RPBE)"}, "reaction_energy_eV": {"rev-vdW-DF2": 1.43, "r²SCAN+rVV10": 1.6, "optB88-vdW": 1.4, "RPBE": 1.07, "range": "0.53 eV, 39% of their mean size (0.20 eV without RPBE)", "signs": "agree"}, "rates": {"about": "By transition-state theory, at kT/h over the highest in free energy of the top and the two sides, with no tunnelling, diffusion or count of equivalent paths. Where two fragments meet, a constant is per site, and is to be multiplied by both coverages. The adsorbate's atoms vibrate harmonically on a rigid slab, with imaginary modes and those under 50 cm⁻¹ raised to that, which understates the entropy of what is loosely bound.", "°C": [200, 300, 400], "forward": {"rev-vdW-DF2_zero_point_change_to_the_top_eV": -0.03, "rev-vdW-DF2_prefactor_over_the_top_at_300_°C_per_s": "1.2e+13", "log10_rate_constant_per_s": {"rev-vdW-DF2": [-3.1, -0.3, 1.8], "r²SCAN+rVV10": [-4.9, -1.7, 0.5], "optB88-vdW": [-2.9, -0.1, 1.9], "RPBE": [-0.8, 1.7, 3.4], "range": [4.1, 3.4, 2.9], "range_without_RPBE": [2.0, 1.6, 1.4]}}, "backward": {"rev-vdW-DF2_zero_point_change_to_the_top_eV": -0.01, "rev-vdW-DF2_prefactor_over_the_top_at_300_°C_per_s": "1.7e+12", "log10_rate_constant_per_s": {"rev-vdW-DF2": [11.1, 11.3, 11.4], "r²SCAN+rVV10": [11.1, 11.3, 11.5], "optB88-vdW": [11.1, 11.3, 11.4], "RPBE": [9.7, 10.1, 10.5], "range": [1.4, 1.2, 1.0], "range_without_RPBE": [0.0, 0.0, 0.1]}}}, "in_rev-vdW-DF2": {"apart": {"TiBr2*": "Ti to 3 Si and 3 Ti; Br to 1 Ti", "H*": "H to 1 Si", "TiBr*": "Ti to 4 Si and 2 Ti", "HBr*": "no bond to the slab"}, "along_the_path": {"before": {"eV_against_the_top_on_the_structures_mesh": -1.15, "parting_Ti1–Br2_Å": 2.46, "forming_Br2–H4_Å": 2.79, "bonded": "Ti to 3 Si and 2 Ti; Br to 1 Ti; H to 1 Si and 1 Ti"}, "top": {"eV_against_the_top_on_the_structures_mesh": 0.0, "parting_Ti1–Br2_Å": 3.4, "forming_Br2–H4_Å": 1.48, "bonded": "Ti to 4 Si and 2 Ti"}, "after": {"eV_against_the_top_on_the_structures_mesh": -0.07, "parting_Ti1–Br2_Å": 4.96, "forming_Br2–H4_Å": 1.45, "bonded": "Ti to 4 Si and 2 Ti"}}, "at_the_top": {"bonds_to_the_slab_Å": {"Ti1–Si(s)": [2.51, 2.55, 2.69, 2.89], "Ti1–Ti(s)": [2.83, 2.93]}, "own_bonds_Å": {"Ti1–Br3": 2.4, "Br2–H4": 1.48}, "bader_charge_e": 0.58, "bader_charges_e": {"Ti1": 1.21, "Br2": -0.21, "Br3": -0.54, "H4": 0.12}, "work_function_eV": {"clean": 4.95, "with_it": 5.22}, "d_band_centre_of_the_bonded_atoms_when_clean_eV": 1.01, "largest_move_of_a_slab_atom_Å": 0.16, "wavenumbers_cm-1": "19i 21 35 42 61 113 173 211 238 323 399 1976", "structure_Å": "Ti1 0.00 0.00 0.74; Br2 -1.62 2.21 2.75; Br3 1.12 -0.29 2.84; H4 -1.75 3.11 1.59; Si(s) -0.40 -0.37 -1.89; Ti(s) -0.58 2.21 -1.09; Ti(s) 2.16 -0.20 -1.08; Si(s) -2.33 0.20 -0.28; Si(s) 0.45 -2.24 -0.30; Si(s) 1.79 2.16 0.05"}}, "run_times": ["a search for a fragment's poses with the learned potential PET-MAD (93 atoms): 292 s on 16 vCPUs (Intel Xeon).", "a search for a step's saddles with the learned potential PET-MAD (94 atoms): 1,792 s on 16 vCPUs (AMD EPYC).", "rev-vdW-DF2 search for a saddle and its ends in our DFT code, with the learned potential PET-MAD choosing the steps, 2 runs (94 atoms): 365 to 640 s each on 16 vCPUs (AMD EPYC).", "rev-vdW-DF2 relaxation of a slab in our DFT code (90 atoms): 52 s on 16 vCPUs (Intel Xeon).", "rev-vdW-DF2 single point on a slab in our DFT code, with a search for lower electronic states, 3 runs (90 to 94 atoms): 31 to 377 s each on 16 vCPUs (AMD EPYC, Intel Xeon).", "r²SCAN+rVV10 single point on a slab in our DFT code, with a search for lower electronic states, 2 runs (90 to 94 atoms): 115 to 119 s each on 16 vCPUs (AMD EPYC).", "optB88-vdW single point on a slab in our DFT code, with a search for lower electronic states, 2 runs (90 to 94 atoms): 33 to 39 s each on 16 vCPUs (AMD EPYC).", "RPBE single point on a slab in our DFT code, with a search for lower electronic states, 2 runs (90 to 94 atoms): 44 to 61 s each on 16 vCPUs (AMD EPYC, Intel Xeon).", "searches for saddles and their ends with a learned potential, and not DFT (94 atoms): 26 s on one shared H100.", "rev-vdW-DF2 force constants of an adsorbate by finite differences in our DFT code (94 atoms): 860 s on 16 vCPUs (Intel Xeon)."]}